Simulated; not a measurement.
{"formula": "GdDyO2(OH)2", "space_group": "Pm", "property": "magnetic ground state among collinear orders", "method": {"name": "r²SCAN", "program": "our DFT code", "known_error": "On compounds whose moments are Gd's in our tests, it told rightly whether a magnet has a net moment or is an antiferromagnet in 74 of 88, and gave a net moment to 14 of the 68 antiferromagnets. Its competing phases and elements may have used any of our builds. Put on one zero, their energies agreed within 0.13 meV per atom in nine of ten, but about one magnetic run in fifty ended in another state."}, "notes": ["The moments are spins alone, and a site's is that within a sphere whose radius is about 0.4 of its atom's shortest bond.", "Dy is calculated as trivalent, with its 4f electrons held in the core, so their moment and levels are left out. Its PAW file is pslibrary's, regenerated with an added f projector that was set by agreement with VASP.", "The gap in r²SCAN is usually too narrow, but the 4f levels that are left out, above all Pr's and Tb's, can really lie inside a wide gap, and make the real one narrower still."], "caution": "Some of these results are doubtful; see the notes after them.", "values": {"magnetic_order_without_the_4f_moments_of_Dy": "antiferromagnetic", "kind_of_order_is_decided_in_this_method": true, "net_moment_without_the_4f_moments_of_Dy_μB_per_formula_unit": 0.0, "site_moments_without_the_4f_moments_of_Dy_μB": {"Gd": [6.86, -6.86]}, "list_of_orders": [{"order": "the ground state's order (spins opposed in all of the Gd–Gd pairs at 3.67 Å, all at 4.32 Å and none at 6.02 Å)", "energy_meV_per_magnetic_atom": -1.2}, {"order": "spins opposed in all of the Gd–Gd pairs at 3.67 Å, all at 4.32 Å and all at 6.02 Å", "energy_meV_per_magnetic_atom": -1.2}, {"order": "spins opposed in all of the Gd–Gd pairs at 3.67 Å, none at 4.32 Å and none at 6.02 Å", "energy_meV_per_magnetic_atom": -1.0}, {"order": "spins opposed in all of the Gd–Gd pairs at 3.67 Å, none at 4.32 Å and all at 6.02 Å", "energy_meV_per_magnetic_atom": -1.0}, {"order": "parallel spins", "energy_meV_per_magnetic_atom": 0}]}, "structure": {"cell": {"a": 4.317, "b": 3.67, "c": 6.021, "beta": 108.86}, "sites": [["Gd", "1a", 0, 0, 0], ["Dy", "1b", 0.3342, 0.5, 0.6205], ["O", "1a", 0.4225, 0, 0.3771], ["O", "1a", 0.4298, 0, 0.8547], ["O", "1b", 0.8997, 0.5, 0.7576], ["O", "1b", 0.9184, 0.5, 0.2541], ["H", "1a", 0.6529, 0, 0.3975], ["H", "1b", 0.6917, 0.5, 0.2449]], "relaxed_in": "r²SCAN", "starting_structure": "a calculated one from the Open Quantum Materials Database"}, "ground_state": {"method": "r²SCAN", "program": "our DFT code", "energy_above_hull_meV_per_atom": 2}, "notes_on_the_results": {"notes": ["By their coarse meshes of k-points, the list's energies can be several meV off.", "Spins are opposed in all of the Gd–Gd pairs at 3.67 Å and in all at 4.32 Å. The spins form alternating (110) layers, 2.7 Å apart.", "This is the lowest state found from nine collinear starts. The list's distances and energies, per Gd, are from rougher runs with fewer k-points, on the structure relaxed from parallel spins. With the full k-points, and relaxed only where that promised a gain, this state lies 1.2 meV per Gd below parallel spins. Relaxing this order promised next to no gain, so its structure is the one to which the parallel start relaxed. The list leaves out further states, from −0.7 up."]}}